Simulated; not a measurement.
{"reaction": "Rh(allyl)(cod) → Rh(allyl) + cod", "what": "Loss of cod from (allyl)(1,5-cyclooctadiene)rhodium as a neutral molecule, in the gas", "ligands": {"allyl": "allyl", "cod": "1,5-cyclooctadiene"}, "about": "Each species is calculated as one uncharged molecule in vacuum, in its lowest form found, whatever its form in a real solid, liquid or vapour. Molecules are chosen to fill series, and some have never been made.", "series": ["Loss of cod from Rh(cod)Z as a neutral molecule, in the gas"], "method": {"program": "The DFT code, in Gaussian basis sets, with all electrons and scalar relativity (X2C).", "structures": "Shapes, conformers and spins were searched with the learned potential OrbMol-v2. The lowest few of each spin were then relaxed in PBE0-D3(BJ), which also gave the harmonic vibrations. That used x2c-TZVPPall on C and H, and the energies' basis on other atoms.", "energies": "Single points on those structures, each with a search for lower electronic states, in x2c-TZVPPall (quadruple zeta from K on) with added diffuse functions, and with no counterpoise correction. Open shells are unrestricted, and so is a singlet where that lowers it. Each species has the spin that is lowest in ωB97M-V, which is the main method. ωB97M(2) is a double hybrid. Its second-order term can fail badly for a partly filled d shell, above all in the first row.", "CCSD(T)": "On restricted Hartree–Fock orbitals, in x2c-TZVPPall, plus MP2's change on going to x2c-QZVPPall with added diffuse functions. Hf to Hg instead have cc-pwCVTZ-PP and cc-pwCVQZ-PP, with core potentials. The valence is correlated, with any shells just under it, and the rest is frozen. It isn't extrapolated to a complete basis.", "thermal_terms": "An ideal gas at 1 bar, of rigid rotors with PBE0-D3(BJ)'s unscaled harmonic vibrations. The entropy of modes under about 100 cm⁻¹ is damped by Grimme's formula. Only one conformer counts, so entropies and free energies of floppy molecules are rough. All the methods share these terms, and the spin–orbit shift.", "charges_and_bond_orders": "Intrinsic charges and spin populations come from the DFT code's own form of intrinsic atomic orbitals, and bond orders are Wiberg–Mayer indices in similar orbitals.", "spin_orbit_coupling": "Its shift is that of self-consistent two-component PBE0, in a triple-zeta basis with spin–orbit core potentials on heavy atoms. A light degenerate radical has its first-order lowering instead, and a free F, Cl or Br atom has its hydride's shift plus that lowering (an atom's from the DFT code's built-in PBE atom)."}, "check_against_measurements": "This reaction counts as unchecked, as the check had too few cases like it. On 25 measured binding enthalpies of neutral ligands (mostly CO on transition metals, and amines and ethers on group 13), ωB97M-V is off by a mean of 13 kJ/mol (12%), and misses the marks that were set beforehand.", "check_of_the_search": "Of 139 random reactions that were searched again, with 2.5 times the effort and other random starts, 0 of 263 species and 2 of 32 saddles came out over 4 kJ/mol lower. The largest fall in a barrier was 41 kJ/mol (13%). The reaction enthalpies moved by a mean of 0.1 kJ/mol (0.04%). That leaves out 1 whose repeat hadn't ended.", "products_less_reactants": {"enthalpy_at_298_K_kJ_per_mol": {"ωB97M-V": 275.9, "PBE0-D3(BJ)": 292.2, "r²SCAN-D4": 316.1, "ωB97M(2)": 316.2, "CCSD(T)": 300.8}, "agreement": "The 5 values agree on its sign. They span 40 kJ/mol, or 15% of ωB97M-V's.", "its_parts_kJ_per_mol": {"ωB97M-V electronic energy": 280.0, "spin–orbit shift": -0.1, "PBE0-D3(BJ) zero-point energy": -5.8, "heating to 298 K": 1.8}, "PBE0-D3(BJ)_entropy_at_298_K_J_per_mol_K": 199, "ωB97M-V_Gibbs_energy_at_1_bar_kJ_per_mol": {"298 K": 217, "500 K": 176, "700 K": 137}, "D3(BJ)_dispersion's_part_of_PBE0's_value_kJ_per_mol": 25.3}, "the_broken_bond_in_PBE0-D3(BJ)": {"ligand": "cod", "binds": "by 4 of its 4 possible donor atoms", "distances_Å": {"Rh–C": [2.136, 2.141, 2.152, 2.157]}, "sum_of_those_bonds'_orders": 1.74, "ligand's_intrinsic_charge_e": -0.21, "ligand's_Bader_charge_e": -0.14, "electronic_energy_to_part_the_unrelaxed_fragments_kJ_per_mol": 402, "their_relaxation_afterwards_kJ_per_mol": {"the rest": -27, "the ligand": -78}}, "ceilings_on_the_rate": {"method": "A rough ceiling, as no path was searched: the equilibrium constant, times the rate at which the two products would rejoin if every collision of hard spheres 5 Å across did so, and at most kT/h. A barrier to rejoining, a change of spin or the need to line up makes the real rate lower, perhaps by powers of ten. It's the forward rate alone, in the high-pressure limit, so a small molecule at a reactor's pressure can be far slower, and a surface far faster. The rates aren't checked against measurements, and an error of 10 kJ/mol changes one 8-fold at 300 °C. The methods share their entropies, whose error can be tenfold too, and isn't in the spread.", "200 °C": {"log10_of_the_rate_per_s": {"ωB97M-V": -10.4, "PBE0-D3(BJ)": -12.2, "r²SCAN-D4": -14.8, "ωB97M(2)": -14.8, "CCSD(T)": -13.1}, "spread_across_methods_in_powers_of_ten": 4.5, "in_ωB97M-V": {"set_by": "the products' parting", "ΔH_kJ_per_mol": 273, "log10_of_the_prefactor_of_exp(−ΔH/RT)_per_s": 19.8}}, "300 °C": {"log10_of_the_rate_per_s": {"ωB97M-V": -5.1, "PBE0-D3(BJ)": -6.6, "r²SCAN-D4": -8.8, "ωB97M(2)": -8.8, "CCSD(T)": -7.4}, "spread_across_methods_in_powers_of_ten": 3.7, "in_ωB97M-V": {"set_by": "the products' parting", "ΔH_kJ_per_mol": 272, "log10_of_the_prefactor_of_exp(−ΔH/RT)_per_s": 19.7}}, "400 °C": {"log10_of_the_rate_per_s": {"ωB97M-V": -1.4, "PBE0-D3(BJ)": -2.7, "r²SCAN-D4": -4.6, "ωB97M(2)": -4.6, "CCSD(T)": -3.4}, "spread_across_methods_in_powers_of_ten": 3.1, "in_ωB97M-V": {"set_by": "the products' parting", "ΔH_kJ_per_mol": 270, "log10_of_the_prefactor_of_exp(−ΔH/RT)_per_s": 19.5}}}, "species": [{"species": "Rh(allyl)(cod)", "name": "(allyl)(1,5-cyclooctadiene)rhodium", "formula": "C11H17Rh", "spin": "singlet", "spins_tried": ["singlet", "triplet"], "starts_relaxed": {"by the learned potential": 54, "by DFT, until clearly higher": 2}, "in_PBE0-D3(BJ)": {"bonds_to_the_centre": [{"ligand": "allyl", "count": 1, "binds": "by 3 of its 3 possible donor atoms", "distances_Å": {"Rh–C": [2.144, 2.148, 2.163]}, "sum_of_those_bonds'_orders": 1.18, "ligand's_intrinsic_charge_e": -0.32}, {"ligand": "cod", "count": 1, "binds": "by 4 of its 4 possible donor atoms", "distances_Å": {"Rh–C": [2.136, 2.141, 2.152, 2.157]}, "sum_of_those_bonds'_orders": 1.74, "ligand's_intrinsic_charge_e": -0.21}], "angles_degrees": {"allyl–Rh–cod": [166]}, "centre's_charge_e": {"intrinsic": 0.53, "Bader": 0.4}, "dipole_moment_D": 0.76, "highest_filled_level_eV": -5.81, "orbital_gap_eV": 4.94, "zero_point_energy_kJ_per_mol": 664.0, "entropy_at_298_K_J_per_mol_K": 444, "strongest_harmonic_infrared_bands_[cm⁻¹,km/mol]": [[3011, 102], [3067, 96], [3100, 47], [3160, 52], [3213, 29]], "atoms_Å": "Rh 0.000 0.000 0.000; C -0.351 -1.128 -1.789; C 0.451 -1.900 -0.929; C 1.630 -1.337 -0.411; H -1.329 -1.489 -2.083; H 0.131 -0.462 -2.504; H 0.037 -2.791 -0.467; H 2.220 -0.670 -1.041; H 2.189 -1.860 0.354; C -1.020 -0.091 2.789; C -2.206 0.524 2.035; C -2.025 0.492 0.535; C -1.478 1.535 -0.207; C -0.941 2.821 0.361; C -0.056 2.615 1.597; C 0.729 1.324 1.539; C 0.305 0.126 2.111; H -0.990 0.290 3.819; H -1.172 -1.170 2.870; H -2.372 1.553 2.359; H -3.114 -0.023 2.297; H -2.649 -0.219 0.002; H -1.733 1.574 -1.264; H -1.758 3.519 0.589; H -0.347 3.301 -0.420; H -0.658 2.640 2.508; H 0.639 3.453 1.680; H 1.796 1.428 1.360; H 1.067 -0.604 2.366"}}, {"species": "Rh(allyl)", "name": "(allyl)rhodium", "formula": "C3H5Rh", "spin": "singlet", "spins_tried": ["singlet", "triplet", "quintet"], "starts_relaxed": {"by the learned potential": 38, "by DFT, until clearly higher": 3}, "in_PBE0-D3(BJ)": {"bonds_to_the_centre": [{"ligand": "allyl", "count": 1, "binds": "by 3 of its 3 possible donor atoms", "distances_Å": {"Rh–C": [2.014, 2.034, 2.035]}, "sum_of_those_bonds'_orders": 2.04, "ligand's_intrinsic_charge_e": -0.17}], "centre's_charge_e": {"intrinsic": 0.17, "Bader": 0.14}, "dipole_moment_D": 1.38, "highest_filled_level_eV": -5.14, "orbital_gap_eV": 3.77, "zero_point_energy_kJ_per_mol": 183.5, "entropy_at_298_K_J_per_mol_K": 294, "strongest_harmonic_infrared_bands_[cm⁻¹,km/mol]": [[473, 12], [952, 49], [988, 12], [3092, 32], [3181, 14]], "atoms_Å": "Rh 0.000 0.000 0.000; C 0.221 1.991 -0.361; C -0.576 1.757 0.799; C -1.718 0.938 0.556; H -0.254 2.249 -1.306; H 1.211 2.419 -0.227; H -0.244 2.018 1.799; H -2.342 1.116 -0.318; H -2.254 0.536 1.413"}}, {"species": "cod", "name": "1,5-cyclooctadiene", "formula": "C8H12", "smiles": "C1=C\\CC/C=C\\CC/1", "spin": "singlet"}], "run_times": ["search over shapes, conformers and spins, with the learned potential OrbMol-v2, 3 runs (9 to 29 atoms): 30 to 453 s each on 4 vCPUs (AMD EPYC).", "PBE0-D3(BJ) relaxations and vibrations, in the DFT code (29 atoms): 260 s on 16 vCPUs (AMD EPYC).", "single points in four functionals, with PBE0's charges and bond orders, in the DFT code (29 atoms): 166 s on 16 vCPUs (AMD EPYC).", "PBE0-D3(BJ) relaxations and vibrations, in the DFT code (9 atoms): 182 s on 4 vCPUs (AMD EPYC).", "single points in four functionals, with PBE0's charges and bond orders, in the DFT code (9 atoms): 252 s on 4 vCPUs (AMD EPYC).", "PBE0-D3(BJ) relaxations and vibrations, in the DFT code (20 atoms): 44 s on 8 vCPUs (AMD EPYC).", "single points in four functionals, with PBE0's charges and bond orders, in the DFT code (20 atoms): 51 s on 8 vCPUs (AMD EPYC).", "PBE0 single points without and with spin–orbit coupling, in the DFT code, 2 runs (20 to 29 atoms): 7 to 24 s each on 8 vCPUs (AMD EPYC).", "CCSD(T) in a triple-zeta basis, and MP2 in a quadruple-zeta one, in the DFT code (29 atoms): 66 s on one H200.", "PBE0 single points without and with spin–orbit coupling, in the DFT code (9 atoms): 16 s on 4 vCPUs (AMD EPYC).", "CCSD(T) in a triple-zeta basis, and MP2 in a quadruple-zeta one, in the DFT code (9 atoms): 49 s on 8 vCPUs (AMD EPYC).", "CCSD(T) in a triple-zeta basis, and MP2 in a quadruple-zeta one, in the DFT code (20 atoms): 336 s on 16 vCPUs (AMD EPYC).", "PBE0-D3(BJ) single points of the two unrelaxed fragments, in the DFT code (9 atoms): 15 s on 8 vCPUs (AMD EPYC)."]}